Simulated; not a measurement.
{"fragment": "Co(CH2CHCH2)(CO)2", "formula": "CoC5H5O2", "covered_by": "CO*, 6 in the cell, or 3.8 a nm²", "face": "CoSi(100)", "about": "Part of a network of reactions for the thermal atomic layer deposition of CoSi on itself. The slab was cut from the crystal at rev-vdW-DF2's lattice (a = 4.419 Å), and is 7.5 Å thick, with its lowest 50% of atoms held and Co and Si outermost. In rev-vdW-DF2 it had the lowest surface energy, by only 1 to 3%, of 29 endings of 6 low-index faces that aren't polar, each in its smallest cell, at chemical potentials midway between those of the film's equilibria with its two neighbouring solids. In rev-vdW-DF2's tests of this slab with Cl, CO and an adatom, a finer k-mesh than the energies' moved an energy of adsorption by up to 0.008 eV (0.5%), a wider cell (where the site was the same) by 0.005 eV (0.3%), and more held layers by 0.01 eV (0.7%), where the percentages are of those energies' mean size. The clean slab has no moment in rev-vdW-DF2, but r²SCAN+rVV10 has a magnetic state that is 20 meV an atom lower, which isn't used.", "method": "Plane-wave PAW DFT in our DFT code. rev-vdW-DF2 made the structures and vibrations, from starts that learned potentials proposed, and r²SCAN+rVV10, optB88-vdW and RPBE are single points on those structures. optB88-vdW is close kin to rev-vdW-DF2, so their agreement shows little. RPBE has no dispersion, so it binds large fragments too weakly, to the slab and to each other. A star marks what is adsorbed. Energies are electronic, with no zero-point energy unless they say so. PET-MAD ran with D3 dispersion. The slab is Co64Si64, with its lowest 64 atoms held, in a cell of 1.56 nm² by 25 Å, with a dipole correction. Its k-mesh is 2×2 shifted for structures and 2×2 shifted for energies, which are extrapolated from a Gaussian smearing of 0.2 eV. Each energy had a search for lower electronic states. rev-vdW-DF2's also tested for a magnet, and the other methods have spin only where it found one. In a bond or a structure the slab's atoms are marked (s) and the layer's (l), and z is from the slab's highest atom under the layer alone. Atoms count as bonded within 1.22 times the sum of their covalent radii plus 0.1 Å, and hollows of different stacking aren't told apart. Wavenumbers are with the slab held still, so by the reduced mass the stretch of a bond to one of its atoms is too low, by up to about half where that atom is much the lighter. The layer is held still too, so the stretch of a heavy atom's bond to one of its light atoms can be several times too low. The layer's copies are spectators, and whatever the equation names is added to them. Every structure has that same count, which stay whole on the slab but are arranged anew, and its energy is taken against the layer alone, as its own search arranged it, which needn't be the lowest way. What is added can squeeze the spectators into the rest of a small cell, which can cost more than on a wide face at this coverage. Only a metal atom that is added, bare or in a complex, may bond to spectators, and not if one of its ligands is their like. Any other bond to one counts as another species, and so as another step. Whether such a layer would form, or last at a process's temperature, isn't tested here.", "the_layer_alone_in_rev-vdW-DF2": {"copies_by_their_bonds": {"C to 1 Co": 6}}, "known_errors": ["Against 9 binding energies of H, O and small molecules on Ru, Rh and Ir, derived from measurements, the mean absolute error was 0.33 eV (29% of the mean size) in rev-vdW-DF2, 0.49 (43%) in r²SCAN+rVV10, 0.33 (29%) in optB88-vdW and 0.29 (25%) in RPBE. In rev-vdW-DF2, all of them were too strong. RPBE's error is mostly that of NH₃ and two alkanes, which it binds too weakly or not at all. In rev-vdW-DF2, 7 differences between them of over 0.2 eV (0.61 on average) were 25% off, and 100% had the right sign. So rev-vdW-DF2 missed our pass mark (0.2 eV and 25%, with differences under 50% off and 85% right in sign). Trends between faces are barely tested. No measured case had a halogen, a precursor or a large ligand, or was on Mo or a compound.", "In all 26 whole reactions that were checked against tabulated enthalpies (of metal halides, carbonyls and RuO₄), all four methods put the way from the gaseous precursor to the film too far uphill, by a mean 1.6 to 1.9 eV a molecule (47% to 57% of the mean size). Their spread doesn't show this error, and how it's shared among the steps is unknown.", "That check is of clean faces. Among spectators only two values were checked, water's binding among O on Ru and CO's barrier to burning among O on Rh (with 0.44 of a layer, against the measured 0.5), and the mean absolute error was 0.18 eV (20% of the mean size) in rev-vdW-DF2, 0.33 (37%) in r²SCAN+rVV10, 0.18 (21%) in optB88-vdW and 0.27 (30%) in RPBE. These are too few for a pass.", "A lower arrangement may exist. A fragment that is no step's reactant has seldom had such a start.", "Of 161 random states and tops on covered faces, a search twice as long from another seed found one lower by over 0.1 eV for 29 (18%), by 1.12 eV at most, and only a higher one for 25. It found one for 1 of the 2 that had none.", "In 14 random cases with no spin in the narrower cells, VASP's r²SCAN+rVV10 gave the saddles' heights over their two ends within 0.008 eV of this program's on average (1.0% of their mean size), and 0.04 eV at worst."], "search": "The learned potential PET-MAD relaxed 72 starts, and then 32 changes to the lowest. Some were set aside, as it broke up (13 starts); it bonded to a spectator (13 starts). Another learned potential relaxed the lowest again. DFT relaxed 4 of the proposed structures.", "reaction": "Co(solid) + 5 CH4(g) + 2 H2O(g) → Co(CH2CHCH2)(CO)2* + 9.5 H2(g)", "its_energy_eV": {"covered": {"rev-vdW-DF2": 4.36, "r²SCAN+rVV10": 5.16, "optB88-vdW": 4.19, "RPBE": 6.42, "range": "2.23 eV, 44% of their mean size (0.97 eV without RPBE)", "signs": "agree"}, "clean": {"rev-vdW-DF2": 4.44, "r²SCAN+rVV10": 5.31, "optB88-vdW": 4.28, "RPBE": 6.36}}, "rise_from_the_clean_face_eV": {"rev-vdW-DF2": -0.07, "r²SCAN+rVV10": -0.15, "optB88-vdW": -0.09, "RPBE": 0.06, "range": "0.21 eV, of values near zero (0.08 eV without RPBE)", "signs": "differ, but only by RPBE's"}, "in_rev-vdW-DF2": {"bonded": "Co to 2 Co and 2 Si; C to 1 Co (×2); C to 1 Co and 1 Si", "bonded_on_the_clean_face": "Co to 3 Co and 2 Si; C to 1 Co (×3)", "bonds_to_the_slab_Å": {"Co1–Si(s)": [2.24, 2.3], "Co1–Co(s)": [2.56, 2.75], "C5–Co(s)": [2.15], "C7–Co(s)": [2.12], "C7–Si(s)": [2.18], "C10–Co(s)": [1.87]}, "own_bonds_Å": {"Co1–C2": 2.07, "C2–C5": 1.44, "C5–C7": 1.48, "Co1–C10": 1.94, "C10–O11": 1.18, "Co1–C12": 1.76, "C12–O13": 1.16}, "bader_charge_e": -0.7, "bader_charges_e": {"Co1": 0.23, "C2": -0.11, "C5": -0.1, "C7": -0.43, "C10": 0.76, "O11": -1.09, "C12": 0.91, "O13": -1.11}, "work_function_eV": {"the_layer_alone": 5.58, "with_it": 5.56}, "moment_of_the_cell_μB": 0.01, "wavenumbers_cm-1": "70 79 97 112 137 154 175 183 201 230 285 316 376 399 449 455 480 495 511 523 729 752 863 893 959 1005 1021 1152 1198 1340 1389 1435 1821 1983 2937 2976 3038 3057 3079", "to_the_nearest_spectators_Å": ["H9–C(l) 2.56", "H8–C(l) 2.74", "O13–O(l) 3.00"], "structure_Å": "Co1 0.00 0.00 1.25; C2 0.42 -1.51 2.60; H3 1.38 -2.00 2.36; H4 0.40 -1.04 3.58; C5 -0.76 -2.22 2.18; H6 -1.71 -1.89 2.62; C7 -0.74 -3.63 1.75; H8 -1.64 -4.19 2.01; H9 0.16 -4.13 2.15; C10 1.73 0.66 1.80; O11 2.24 1.00 2.81; C12 -1.02 0.82 2.43; O13 -1.62 1.39 3.23; Co(s) -1.66 0.10 -0.94; Si(s) 0.51 -0.88 -0.82; Si(s) -0.09 1.83 -0.04; Co(s) 2.15 0.60 -0.02; Co(s) -1.00 -2.40 0.05; Si(s) -0.02 -4.53 -0.10; C(l) 2.31 -5.45 1.72; C(l) -4.06 -5.45 1.74; O(l) -4.50 0.64 2.90"}, "notes": ["Some of the clean face's values are from a cell of another width."], "doubts": ["Some of these results are doubtful; see the notes after them."], "notes_on_the_results": {"doubts": ["Co(CH2CHCH2)(CO)2* has a moment, but r²SCAN+rVV10 would make the whole slab a magnet. So that method ran without spin, and its energy includes rev-vdW-DF2's change with spin, of -0.00 eV.", "In rev-vdW-DF2 1 of 4 starts of Co(CH2CHCH2)(CO)2* didn't stay as they were. The lowest of those became Co(CO)2* + CH2CHCH2*, 0.04 eV below the given state, which may be short-lived."]}, "run_times": ["a search for a fragment's layers with the learned potential PET-MAD (192 atoms): 13,834 s on 16 vCPUs (Intel Xeon).", "anneals by molecular dynamics, and relaxations with a learned potential, and not DFT (140 atoms): 121 s on one shared H100.", "relaxations with a learned potential, and not DFT, 2 runs (140 to 153 atoms): 2 to 3 s each on one shared H100.", "rev-vdW-DF2 relaxation of a slab in our DFT code, 8 runs (140 to 153 atoms): 187 to 1,742 s each on 16 vCPUs (AMD EPYC, Intel Xeon).", "rev-vdW-DF2 single point on a slab in our DFT code, with a search for lower electronic states, 4 runs (140 to 153 atoms): 58 to 5,279 s each on 16 vCPUs (Intel Xeon).", "a search for a fragment's poses with the learned potential PET-MAD (141 atoms): 1,936 s on 16 vCPUs (AMD EPYC).", "a search for a fragment's poses among spectators with the learned potential PET-MAD (153 atoms): 906 s on 16 vCPUs (AMD EPYC).", "r²SCAN+rVV10 single point on a slab in our DFT code, with a search for lower electronic states, 2 runs (140 to 153 atoms): 479 to 664 s each on 16 vCPUs (Intel Xeon).", "optB88-vdW single point on a slab in our DFT code, with a search for lower electronic states, 2 runs (140 to 153 atoms): 124 to 1,189 s each on 16 vCPUs (Intel Xeon).", "RPBE single point on a slab in our DFT code, with a search for lower electronic states, 2 runs (140 to 153 atoms): 136 to 1,463 s each on 16 vCPUs (Intel Xeon).", "rev-vdW-DF2 force constants of an adsorbate by finite differences in our DFT code, 3 runs (153 atoms): 2,132 to 2,537 s each on 16 vCPUs (AMD EPYC, Intel Xeon)."]}